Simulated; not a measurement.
{"formula": "LaZrCo", "space_group": "P4/nmm", "property": "relaxed structure and formation energy", "method": {"name": "r²SCAN", "program": "dft", "known_error": "On alloys and other crystals with few anions or none in our tests, it missed measured formation enthalpies by 0.05 eV per atom and volumes by 1.5% on average. Its competing phases and elements may have used any of our builds. Put on one zero, their energies agreed within 0.13 meV per atom in nine of ten, but about one magnetic run in fifty ended in another state."}, "notes": ["A learned potential took the relaxation's first steps, and DFT finished it. No distortion of lower symmetry was looked for, except any that an order of spins or orbitals brings, so the crystal may be unstable against one.", "The hull is built from a list of measured and predicted phases of these elements, in the same method. Most of those were relaxed by a learned potential and then loosely by DFT, which in a few left the potential's cell as it was.", "In our tests the cohesive energies of 22 transition metals missed by 0.4 eV per atom on average, and a compound carries its elements' errors in proportion.", "The states at the Fermi level are averaged over about 0.1 eV.", "Our list of phases has no other structure of this formula, so none was compared.", "r²SCAN puts the magnetic metals Cr, Fe and Co too low in energy beside many of their compounds, so one that has been made can seem unstable, most of all where that element is among its competing phases. In our tests, the formation energies of CoSb, Co₂P, Zr₂Co, HfCo₂, FeGe, FeSi and Cr₃Si lay about 0.1 to 0.2 eV per atom above measured ones, but those of Pt's alloys with Cr or Fe (CrPt₃, FePt, FePt₃ and Fe₃Pt) lay about as far below."], "values": {"formation_energy_eV_per_atom": -0.124, "energy_above_hull_meV_per_atom": 88, "cohesive_energy_eV_per_atom": 4.91, "band_gap_eV": 0.0, "states_at_fermi_level_per_eV_per_atom": 0.91, "unenhanced_sommerfeld_coefficient_mJ_per_K2_per_mol_of_atoms": 2.14, "density_g_per_cm3": 7.2, "volume_Å3_per_atom": 22.22, "magnetic_order": "none", "dimensions_of_bonding": 3, "is_polar": false, "nearest_neighbours_Å": {"La–Co": 2.56, "Zr–Co": 2.61}, "neighbours": {"La": "1 Co at 2.56 Å, 4 Zr at 3.39 Å and 4 La at 3.51 Å [4 more Co at 3.49 Å]", "Zr": "4 Co at 2.61 Å, 4 Zr at 3.26 Å and 4 La at 3.39 Å [distorted cuboctahedron]", "Co": "1 La at 2.56 Å and 4 Zr at 2.61 Å"}, "lowest_mixture_of_other_formulas": [{"formula": "ZrCo", "space_group": "Pm-3m", "share_of_atoms": 0.667, "formation_energy_eV_per_atom": -0.318, "structure_is_from": "the Materials Project"}, {"formula": "La", "share_of_atoms": 0.333}], "energy_above_that_mixture_meV_per_atom": 88}, "structure": {"origin_choice": 2, "cell": {"a": 4.611, "c": 6.271}, "sites": [["La", "2c", 0.25, 0.25, 0.3957], ["Zr", "2a", 0.75, 0.25, 0], ["Co", "2c", 0.25, 0.25, 0.8036]], "relaxed_in": "r²SCAN", "before_relaxation": {"source": "a guess, made by putting other elements into a known structure and scaling its cell", "space_group": "P4/nmm", "origin_choice": 2, "cell": {"a": 4.571, "c": 6.474}, "sites": [["La", "2c", 0.25, 0.25, 0.3793], ["Zr", "2a", 0.75, 0.25, 0], ["Co", "2c", 0.25, 0.25, 0.8046]]}}, "notes_on_the_results": {"notes": ["The formation energy is relative to double hcp La, ω-Zr (lower in r²SCAN than its usual form) and ferromagnetic fcc Co (lower in r²SCAN than its usual form).", "No lower state came from starting with parallel or opposed spins."]}, "run_times": {"relaxation_and_ground_state": ["The learned potential PET-OMat, first guess at the structure, which DFT may not use (6 atoms): 8 s on 4 vCPUs (Intel Xeon).", "r²SCAN single point, 16 runs: from 5 s (6 atoms, 256 k-points, light settings) to 41 s (12 atoms, 128 k-points, spin-polarised, light settings) on 4 vCPUs (AMD EPYC), summing to 5.0 min.", "r²SCAN relaxation (6 atoms, 256 k-points, 7 steps): 14 s on 4 vCPUs (AMD EPYC).", "r²SCAN relaxation (6 atoms, 640 k-points, 7 steps): 12 s on 16 vCPUs (AMD EPYC).", "r²SCAN single point with band energies (6 atoms, 360 k-points, bands at 160 k-points): 11 s on 4 vCPUs (AMD EPYC).", "Together these used 25 vCPU-minutes."]}}